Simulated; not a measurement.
{"formula": "AgBS2", "space_group": "R3c", "property": "point defect", "of": {"defect": "B on S's site", "site_is_one_of": [["S", "18b", 0.0429, 0.2461, 0.6417], ["S", "18b", 0.131, 0.0229, 0.1217]]}, "method": {"name": "r²SCAN supercell at one k-point, searched from several starting structures in PBEsol, corrected for its size, and set against HSE06's band edges", "program": "VASP 6.6.1, with our DFT code for the band edges and the permittivity, and pydefect 0.10.1 for the correction"}, "notes": ["Charges from +1 to −3 were calculated, in a supercell of 48 atoms whose images lie 10.2 Å apart. There, at one mean-value k-point, away from Γ, VASP relaxed 19 defect structures with PBEsol, and then, with r²SCAN, the best at each charge that the defect held. A relaxation stops, often at its first step in the second functional, once it is predicted to gain under 4 meV more in the first or 8 meV in the second, and that gain is counted. One that runs out of steps may have up to 50 meV left. The size correction (after Kumagai and Oba) uses a static permittivity of 5.0 to 7.4 by axis.", "Only the nearest neighbours are listed, so longer bonds may be left out.", "The remaining notes are on the crystal's structure and ground state.", "r²SCAN puts Cu's and Ag's filled d levels too high, so such a compound's gap is typically 0.6 to 1.1 eV too narrow, and can close."], "caution": "Some of these results are doubtful; see the notes after them.", "values": {"stable_charges": null, "transition_levels": null, "formation_energy_with_fermi_level_at_valence_band_top_eV": null, "formation_energy_with_fermi_level_in_mid_gap_eV": null}, "structure": {"cell": {"a": 15.517, "c": 7.322}, "sites": [["Ag", "18b", 0.0131, 0.4686, 0], ["B", "18b", 0.021, 0.1208, 0.6265], ["S", "18b", 0.0429, 0.2461, 0.6417], ["S", "18b", 0.131, 0.0229, 0.1217]], "relaxed_in": "r²SCAN", "starting_structure": "a guess, made by putting other elements into another crystal's structure, and relaxing or resizing it with learned potentials"}, "ground_state": {"method": "r²SCAN", "program": "our DFT code", "energy_above_hull_meV_per_atom": 0, "magnetic_order": "none"}, "notes_on_the_results": {"notes": ["The band edges are HSE06's, by our DFT code, 3.0 eV apart. Aligned by the mean electrostatic potential, HSE06's valence-band top lies 0.47 eV below r²SCAN's, and its conduction-band bottom 0.24 eV above r²SCAN's, whose gap is 2.33 eV with the supercell's settings. Unless it is said below, a deep level stays put while those edges move, so its depth changes by that edge's shift.", "The defect's levels aren't settled, since at a charge of +1 the whole cell rearranged. Started from the same rearrangement, the perfect supercell gains nothing that matters in PBEsol, so the rearrangement is the defect's own, and reaches too far for this cell.", "The study goes on without counting those runs of the defect, so none of the numbers below is settled. As the Fermi level rises through the gap, the defect's charge goes from +1 to 0, then −1, then −2, then −3. (+1/0) lies 0.49 eV above the valence-band top and 2.54 eV below the conduction-band bottom. (0/−1) lies 1.45 eV above the valence-band top and 1.59 eV below the conduction-band bottom. (−1/−2) lies 1.86 eV above the valence-band top and 1.18 eV below the conduction-band bottom. (−2/−3) lies 3.03 eV above the valence-band top and 0.00 eV below the conduction-band bottom.", "At a charge of −3, it has 2 B at 1.63 Å and 2 Ag at 2.20 to 2.31 Å, where S had 2 B at 1.81 Å, and 2 Ag atoms have moved 2.3 to 2.8 Å off their sites. At a charge of −2, with one unpaired electron and 34% of the atoms' spin on one B, it has 2 B at 1.66 Å and 1 Ag at 2.23 Å, where S had 2 B at 1.81 Å, and 2 Ag atoms have moved 2.3 to 2.7 Å off their sites. At a charge of −1, it has 2 B at 1.70 Å and 1 Ag at 2.20 Å, where S had 2 B at 1.81 Å, and 2 Ag atoms have moved 2.2 to 2.6 Å off their sites. At a charge of 0, with one unpaired electron and 49% of the atoms' spin on one B, it has 2 B at 1.59 Å, where S had 2 B at 1.81 Å, and lies 0.7 Å off the site. At a charge of +1, it has 2 B at 1.61 Å, where S had 2 B at 1.81 Å, and lies 0.7 Å off the site.", "Formation energy, not settled: 3.93 eV with the Fermi level in mid-gap (3.51 eV at the valence-band top and 1.23 eV at the conduction-band bottom), under the conditions of growth that favour the defect most, with chemical potentials, counted from the elements at 0 K, of −0.54 eV for B and −0.47 eV for S, in equilibrium with elemental Ag and solid B₂S₃ from our own calculations. Under the conditions that favour it least, it costs 0.77 eV more.", "At a charge of 0 the defect can capture an electron from the conduction-band bottom, which frees 1.59 eV. Its luminescence isn't settled, since its levels aren't, so these numbers are only for information. The atoms then rearrange, by 37.5 amu^½ Å in mass-weighted distance, and give 0.72 eV to phonons, so the emission peaks at 0.87 eV. Of that relaxation, 0.18 eV is the correction for the cell's size, mostly for the ions' polarisation beyond it. The motion and its forces are only those within the cell. An atom moves by 1.5 Å or more, so that distance is too long if a like site lies nearer. By the forces that set off that motion, the phonons' mean energy is 45 meV, and so the Huang–Rhys factor is 16. That makes the band 0.42 eV wide at half its height in the cold, and 0.50 eV at 300 K. The two states' parabolas cross 0.27 eV up, which is the classical barrier to capture without light. Any error in HSE06's gap passes into these energies.", "At a charge of +1 at least one starting structure didn't settle, or rearranged the whole cell, and is left out. It didn't settle on every site, so a lower one may have been missed. That near the conduction-band bottom, and at so high a charge, (−2/−3) may not lie in the gap at all, given the error of the correction for the cell's size.", "These further numbers aren't settled. Another state at a charge of +1 isn't counted, since the whole cell rearranged. If it is counted, then by r²SCAN's own states, at +1, 0, −1, −2 and −3, (+1/0) lies 0.85 eV above the valence-band top.", "The remaining notes are on the crystal's structure and ground state.", "Only estimates put some other structures of this formula higher, so one may still be lower. They rest partly on stored DFT results in our DFT code's r²SCAN+rVV10, shifted by a fit to the scale of our DFT code's r²SCAN, and partly on a structure that a learned potential relaxed, and DFT didn't."], "on_the_method": {"known_error": "This sort of defect wasn't checked systematically, but donors' levels deeper than 0.1 eV were 0.4 eV from measured ones on average, and anion vacancies' 0.6 eV; formation energies were 0.5 eV off for Schottky and Frenkel pairs, nearly all in halides, and a like calculation of neutral oxygen vacancies was 0.8 eV off."}}, "run_times": {"this_property": ["Our DFT code, r²SCAN single point (24 atoms, 28 k-points): 29 s on 4 vCPUs (Intel Xeon).", "Our DFT code, HSE06 single point with band energies (24 atoms, 28 k-points, bands at 2 k-points): 3.8 min on 16 vCPUs (AMD EPYC).", "Our DFT code, r²SCAN single point with band energies (24 atoms, 54 k-points, bands at 4 k-points): 52 s on 4 vCPUs (Intel Xeon).", "Our DFT code, r²SCAN DFPT Γ-point phonons, permittivity and Born charges with their ground state (24 atoms, 32 k-points, further k-points of its own for the field's response): 95 s on 16 vCPUs (AMD EPYC).", "pydefect, finite-size charge corrections, 28 runs: 2 to 3 s each on 4 vCPUs (Intel Xeon), summing to 59 s.", "Its runs, timed or not, include those on the perfect crystal, and any on an element, but not those behind its hull of competing phases."]}}